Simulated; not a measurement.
{"formula": "AlSnIrO6", "space_group": "P-31c", "property": "altermagnetism and spin splitting", "method": {"name": "r²SCAN", "program": "dft", "known_error": "Its classing of a given order agreed with a second analysis for all 137 antiferromagnets in our tests, so it is as sure as the calculated order and structure."}, "notes": ["The values leave out spin–orbit coupling.", "The remaining notes are on the crystal's structure and ground state.", "With spin–orbit coupling a gap in r²SCAN is usually too narrow, so it needn't be nearer the real one than the gap without.", "The magnetic orders were compared without spin–orbit coupling, which is strong on Ir, and can change which is lowest.", "r²SCAN can choose the wrong magnetic order, or give one to a crystal that really has none."], "caution": "The crystal's structure or ground state is in some doubt; see the notes after the results.", "values": {"is_altermagnet": false, "largest_spin_moment_within_a_sphere_μB": 0.74}, "structure": {"cell": {"a": 4.972, "c": 8.804}, "sites": [["Al", "2c", "1/3", "2/3", 0.25], ["Sn", "2b", 0, 0, 0], ["Ir", "2d", "2/3", "1/3", 0.25], ["O", "12i", 0.0107, 0.3532, 0.1328]], "relaxed_in": "r²SCAN", "starting_structure": "a calculated one from the Alexandria database"}, "ground_state": {"method": "r²SCAN", "program": "dft", "energy_above_hull_meV_per_atom": 84, "magnetic_order": "antiferromagnetic"}, "notes_on_the_results": {"notes": ["In the calculated order, spins are parallel out to 4.97 Å, and opposed in all of the Ir–Ir pairs at 5.26 Å and in all at 7.23 Å. The real crystal's pattern can be another.", "It isn't an altermagnet, since an inversion takes one spin's atoms to the other's, which makes the two spins' bands the same at every k-point. None of the orders that were searched is one.", "The remaining notes are on the crystal's structure and ground state.", "Without a U, the gap in r²SCAN of a compound with moments on an open d shell can be several times too narrow.", "By the formula's charges, its Ir has four 5d electrons, and in an octahedron spin–orbit coupling usually leaves such an ion with no moment (J = 0). So the real crystal may well have no moments on Ir, and no order of them. In our tests K₂OsBr₆ and Ba₂YIrO₆ kept their moments even with the coupling, though both are really non-magnetic (Warzanowski et al., doi:10.1103/PhysRevB.108.125120, 2023; and Hammerath et al., arXiv:1707.06027, 2017)."]}}